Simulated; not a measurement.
{"formula": "Ba2PtSi", "space_group": "P2_1/m", "property": "optical response and colour of a metal", "method": {"name": "r²SCAN", "program": "dft", "known_error": "In our tests on 21 metals, its reflectance near 633 nm missed the measured one by 4 percentage points in the median, but by 19 to 28 in copper, TiN and AuAl₂, and in an earlier test by 38 in VN."}, "notes": ["The spectrum is that of independent particles, without local fields or spin–orbit coupling. The free electrons' damping isn't calculated, but taken as 0.1 eV. The transitions between bands are smeared by 0.1 eV, and their lifetimes, which would smooth peaks and dips, are left out.", "A reflectance is a flat surface's at normal incidence, and the colour is that of its mirror reflection in daylight. They and ε are means over polarisations. The film is free-standing and has that mean ε, and the sunlight is AM1.5G. The sphere is far smaller than the wavelength, and a value for a range is a mean over photon energy. The dip is the lowest clear local minimum from 390 to 750 nm, and its place is only rough.", "The lowest plasmon is taken as the first energy at which ε₁ rises through zero with an ε₂ under 2, or under 5 if that zero is sharp. The strongest peak of energy loss can lie far higher. Over 8 eV ε₁ often grazes zero, so the plasmon can be many eV wide, and another zero could have counted. Its energy hasn't been tested against measurement."], "values": {"unscreened_plasma_energy_of_free_electrons_eV": 1.89, "least_unscreened_plasma_energy_over_polarisations_eV": 1.1, "polarisation_of_plasmon_and_onset": "in the direction in which the crystal conducts best", "lowest_plasmon_eV": 8.83, "interband_onset_eV": null, "reflectance_percent": {"450 nm": 39, "550 nm": 39, "633 nm": 41, "650 nm": 42}, "permittivity_at_633_nm": {"ε1": 3.0, "ε2": 11}, "dip_in_reflectance": {"wavelength_nm": 420, "reflectance_percent": 36}, "interband_ε2": {"0.5 eV": 20, "0.75 eV": 16, "1 eV": 17, "1.25 eV": 15, "1.5 eV": 15, "2 eV": 11, "3 eV": 8.6, "5 eV": 5.4}, "colour_CIELAB": {"L*": 69, "a*": 1, "b*": 1, "C*": 1}, "sunlight_absorbed_by_an_opaque_piece_percent": 57, "daylight_through_a_10_nm_film_percent": 39, "width_of_hyperbolic_range_eV": 0.0, "absorption_of_a_small_sphere_in_water_um2_per_um3": {"400 to 700 nm": 18, "700 to 1350 nm": 6.3}, "mean_interband_ε2_from_800_to_2500_nm": 16}, "structure": {"cell": {"a": 5.97, "b": 4.553, "c": 9.346, "beta": 99.68}, "sites": [["Ba", "2e", 0.2265, 0.25, 0.4348], ["Ba", "2e", 0.7261, 0.25, 0.9167], ["Pt", "2e", 0.1828, 0.25, 0.773], ["Si", "2e", 0.7044, 0.25, 0.264]], "relaxed_in": "r²SCAN", "starting_structure": "a guess, made by putting other elements into a known structure and scaling its cell"}, "ground_state": {"method": "r²SCAN", "program": "dft", "energy_above_hull_meV_per_atom": 71, "magnetic_order": "none"}, "notes_on_the_results": {"notes": ["The free electrons' plasma energy is 1.89 eV (2.8 along b, 1.4 at 25° from c and 1.1 at 15° from a). The plasmon is given for light polarised in the direction in which the crystal conducts best. That polarisation's ε₁ first rises through zero at 2.43 eV, but with an ε₂ of 9.9 that is too damped to count as a plasmon. The lowest zero that is sharp, or has little loss, is the plasmon at 8.83 eV.", "For light polarised in the direction in which the crystal conducts best, the ε₂ of the transitions between bands is already over 1 at 0.3 eV, the lowest energy that is looked at, so no onset is given. A clear window, in which it stays under 1 just above the plasmon, is looked for only where the plasmon lies under 5 eV.", "At 633 nm, by axis, ε is −2.4 + 13i along b, 5.2 + 11i at 21° from a and 6.2 + 9.7i at 31° from c. Depending on the polarisation, the reflectance runs from 35 to 51%, a contrast of 15 points by the unrounded values.", "The absorption of a small sphere of it in water has no strong, clear peak between 0.5 and 5 eV, but rises to 85 μm² per μm³ by 5 eV. The sphere's plasmon needs ε₁ near −3.5 and a small ε₂.", "From 0.3 eV, the lowest energy that is looked at, to 2.42 eV, ε₁ is negative for one polarisation and positive for another, and that is the widest of several such stretches. But to count as hyperbolic it has to be larger in size than ε₂ in both, and no such range is 0.05 eV wide. Within that stretch it comes nearest at 0.54 eV, where ε is −25 + 36i along b and 9.7 + 13i at 30° from c."]}, "run_times": {"this_property": ["r²SCAN single point with independent-particle optics (8 atoms, 240 k-points, 120-point k-mesh for the optics, 141 bands, k·p interpolation between the k-points): 1.7 min on 4 vCPUs (AMD EPYC)."]}}